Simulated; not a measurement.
{"formula": "Zn2SnSiP4", "space_group": "I-4", "property": "vacancy", "of": {"defect": "Si vacancy", "ends_as": "P on Si's site beside a vacancy of P", "charge": 0}, "method": {"name": "r²SCAN supercell, relaxed in a fixed cell", "program": "dft", "known_error": "In 25 pure metals the vacancy's energy was 0.3 eV from the measured one on average and up to 1.1 eV off, and five vacancies other than O's in compounds with a gap were 0.2 to 1.1 eV too low; no alloy or metallic compound was checked, and of magnetic compounds only two oxides, whose O vacancies were 0.3 and 0.9 eV too high."}, "notes": ["It is in a supercell of 64 atoms that repeats every 11.0 Å.", "In the compound the chemical potential of Si is at most its element's, and wherever it is lower, the vacancy costs less by as much.", "Only the neutral defect was calculated, though in a crystal with a gap a charged one may cost less.", "The values leave out spin–orbit coupling.", "The remaining notes are on the crystal's structure and ground state.", "The gap in r²SCAN is typically 20 to 30% too narrow, by our tests."], "caution": "Some of these results are doubtful; see the notes after them.", "values": {"formation_energy_with_its_atom_put_in_its_element_eV": 2.34, "element_as": "Si (space group Fd-3m)", "change_of_net_moment_muB": 0.0}, "structure": {"cell": {"a": 5.512, "c": 10.9}, "sites": [["Zn", "2a", 0, 0, 0], ["Zn", "2c", 0, 0.5, 0.25], ["Sn", "2b", 0, 0, 0.5], ["Si", "2d", 0, 0.5, 0.75], ["P", "8g", 0.2284, 0.2482, 0.8667]], "relaxed_in": "r²SCAN", "starting_structure": "a calculated one from the Open Quantum Materials Database"}, "ground_state": {"method": "r²SCAN", "program": "dft", "energy_above_hull_meV_per_atom": 9, "magnetic_order": "none"}, "notes_on_the_results": {"notes": ["With no atom moved, it would take 5.32 eV in a run without spin, and perhaps far less with spin.", "Relaxing moves the nearest atoms: 4 P by between 2.19 Å inwards and 0.01 Å outwards. One P atom moves into the empty site and leaves its own, so the defect is an antisite beside a vacancy of P. The distances that shorten by 0.4 Å or more, to under 3.6 Å, are 3 P–P from 3.70 to 2.24 Å.", "The crystal's gap in r²SCAN is 1.47 eV, and the vacancy leaves no level deep in it, and no free electrons or holes. Its filled levels lie up to about 0.1 eV above the valence band.", "A learned potential (PET-OMat) gave DFT its first guess. It also pushed the atoms around this vacancy to look for other minima, and the lowest that it reached in that way led DFT to the form that counts. Such a search can miss a still lower one. Five further starting structures for DFT had a new bond or two between the vacancy's anions, or one anion moved into the empty site. Those gave no clearly lower form. Also relaxed: the same site from a starting structure with bonded anions, 2.19 eV higher (its largest move is P's 0.74 Å and its shortest new contact is P–P at 2.28 Å); the same site from a starting structure with bonded anions, 2.32 eV higher (its largest move is P's 0.74 Å and its shortest new contact is P–P at 2.27 Å); the same site from the undistorted crystal, 2.71 eV higher (its largest move is Sn's 0.08 Å)."]}, "run_times": {"this_property": ["The learned potential PET-OMat, relaxations of a supercell with a vacancy (63 atoms, 1 defect position): 45 s on 16 vCPUs (AMD EPYC).", "r²SCAN relaxation in a fixed cell, 12 runs (9 k-points): from 24 s (63 atoms, 5 steps) to 66 s (63 atoms, 14 steps) on 16 vCPUs, summing to 8.7 min.", "r²SCAN single point, 22 runs (63 atoms): from 8 s (9 k-points) to 60 s (9 k-points, spin-polarised) on 16 vCPUs, summing to 14 min.", "r²SCAN single point, 2 runs (8 atoms): 8 s (72 k-points) and 9 s (128 k-points) on 4 vCPUs (AMD EPYC).", "Together these used 6.3 vCPU-hours.", "Its runs, timed or not, include those on the perfect crystal, but not any shared ones behind its element's energy."]}}